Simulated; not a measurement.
{"formula": "AgCu2SbS4", "space_group": "I-42m", "property": "Bader charges", "method": {"name": "r²SCAN, with Bader's analysis of the density", "program": "our DFT code", "known_error": "In our tests on over 100 crystals, our DFT code's and VASP's mean charges of an element differed by 0.01 e in the median, and by about 0.3 e at most, in perchlorates, where our DFT code's match a calculation with all the electrons."}, "notes": ["A Bader charge is not an oxidation state: in a salt it's usually smaller, and in an alloy it also counts how the atoms share the space.", "Our own script averages the atoms' charges, and gives any maximum of the density on a bond between two like atoms of a non-metal or metalloid to those atoms.", "Electrons between the atoms, as in an electride, count as an atom's unless the density has a maximum there.", "The values leave out spin–orbit coupling.", "The remaining notes are on the crystal's structure and ground state.", "r²SCAN puts Cu's and Ag's filled d levels too high, so such a compound's gap is typically 0.6 to 1.1 eV too narrow, and can close."], "values": {"mean_charges_e": {"Ag": 0.43, "Cu": 0.57, "Sb": 1.49, "S": -0.76}, "mean_basin_volumes_Å3": {"Ag": 21.3, "Cu": 13.9, "Sb": 20.2, "S": 24.3}}, "structure": {"cell": {"a": 5.579, "c": 10.71}, "sites": [["Ag", "2a", 0, 0, 0], ["Cu", "4d", 0, 0.5, 0.25], ["Sb", "2b", 0, 0, 0.5], ["S", "8i", 0.2402, 0.2402, 0.3603]], "relaxed_in": "r²SCAN", "starting_structure": "a calculated one from the Alexandria database"}, "ground_state": {"method": "r²SCAN", "program": "our DFT code", "energy_above_hull_meV_per_atom": 18, "magnetic_order": "none"}, "run_times": {"this_property": ["Our DFT code, r²SCAN single point with Bader charges (8 atoms, 600 k-points): 26 s on 4 vCPUs (AMD EPYC)."]}}